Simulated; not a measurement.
{"formula": "Ca4AsPO", "space_group": "I4mm", "property": "point defect", "of": {"defect": "Ca vacancy", "site": ["Ca", "4b", 0, 0.5, 0.1679]}, "method": {"name": "r²SCAN supercell at one k-point, searched from several starting structures in PBEsol, corrected for its size, and set against HSE06's band edges", "program": "VASP 6.6.1, with our DFT code for the band edges and the permittivity, and pydefect 0.10.1 for the correction"}, "notes": ["At a charge of 0 or above, the vacancy's holes can bond the anions around it in many ways. So further starting structures brought those anions together, or moved one towards the empty site. The most promising new structures, if any, were also relaxed in r²SCAN, and count where it finds them clearly lower. A still lower one isn't ruled out.", "Only the nearest neighbours are listed, so longer bonds may be left out.", "The remaining notes are on the crystal's structure and ground state.", "The gap in r²SCAN is typically 20 to 30% too narrow, by our tests."], "caution": "Some of these results are doubtful; see the notes after them.", "values": {"host_band_gap_eV": 2.03, "stable_charges": [0, -1, -2], "further_charges_may_be_stable": true, "transition_levels": [{"charges": "0/-1", "above_valence_band_eV": null, "below_conduction_band_eV": null}, {"charges": "-1/-2", "above_valence_band_eV": 0.06, "below_conduction_band_eV": 1.97, "kind": "shallow acceptor"}], "formation_energy_with_fermi_level_at_valence_band_top_eV": {"+4": 3.09, "0": null, "-1": 2.79, "-2": 2.85}, "formation_energy_with_fermi_level_in_mid_gap_eV": 0.82, "growth_for_these_energies": {"favours_the_defect": "most", "chemical_potentials_from_elements_at_0_K_eV": {"Ca": -1.78}, "in_equilibrium_with": ["solid Ca₄P₂O from the Materials Project", "solid CaO from the Materials Project", "solid CaP from the Materials Project"]}, "opposite_growth": {"chemical_potentials_from_elements_at_0_K_eV": {"Ca": 0.0}, "in_equilibrium_with": ["elemental Ca"], "adds_to_formation_energy_eV": 1.78}}, "structure": {"cell": {"a": 4.508, "c": 15.245}, "sites": [["Ca", "2a", 0, 0, 0], ["Ca", "2a", 0, 0, 0.3455], ["Ca", "4b", 0, 0.5, 0.1679], ["As", "2a", 0, 0, 0.8071], ["P", "2a", 0, 0, 0.5342], ["O", "2a", 0, 0, 0.164]], "relaxed_in": "r²SCAN", "starting_structure": "a calculated one from the Alexandria database"}, "ground_state": {"method": "r²SCAN", "program": "our DFT code", "energy_above_hull_meV_per_atom": 1, "magnetic_order": "none"}, "notes_on_the_results": {"notes": ["Charges from +4 to −2 were calculated, in a supercell of 49 atoms whose images lie 10.1 Å apart. There, at one mean-value k-point, away from Γ, VASP relaxed 38 defect structures with PBEsol, and then, with r²SCAN, the best at each charge that the defect held. A relaxation stops, often at its first step in the second functional, once it is predicted to gain under 4 meV more in the first or 8 meV in the second, and that gain is counted. One that runs out of steps may have up to 50 meV left. The size correction (after Kumagai and Oba) uses a static permittivity of 21 to 24 by axis. Of three sites it is on the one that is lowest at a charge of −2, by 0.35 and 0.54 eV in PBEsol. Its other charges were started only there, and on another site its levels may differ.", "Aligned by the mean electrostatic potential, HSE06's valence-band top lies 0.26 eV below r²SCAN's, and its conduction-band bottom 0.14 eV above r²SCAN's, whose gap is 1.63 eV with the supercell's settings. Unless it is said below, a deep level stays put while those edges move, so its depth changes by that edge's shift.", "The level (0/−1) isn't settled: at a charge of 0, its hole might trap itself in so polar a crystal, and no distortion that would trap it was calculated. The level (−1/−2) is shallow: no deeper state of its hole was found by a search that began in PBEsol, and a hydrogen-like model with a calculated band mass of 0.64 free-electron masses binds it by roughly 0.064 eV. It isn't known whether the defect can turn positive.", "At a charge of −2, its 2 nearest O (at first 2.26 Å away) move by under 0.05 Å on average.", "At a charge of +4 it or the atoms near it can rearrange, but the best such structure that was found misses being stable by 0.32 eV where it comes nearest: one P atom nearby moves 3.2 Å, into the empty site, and then has 1 O at 1.72 Å, 1 P at 2.27 Å and 1 As at 2.54 Å.", "These numbers aren't settled, and are only for information. With the Fermi level at the valence-band top, the formation energy came out at 2.77 eV or less at a charge of 0. A bound isn't a run's energy, but that of the next charge with a weakly bound carrier added.", "With the Fermi level at the valence-band top, the formation energy is 3.03 eV at a charge of +3, 3.20 eV at +2 and 3.18 eV at +1. By these runs those charges are never stable, and in a larger cell the defect may not keep them.", "O₂ is taken as no richer than at 1000 K and 1 bar, and all else is at 0 K. With the Fermi level less than 0.60 eV below the conduction-band bottom its energy is below zero, so it would form until it had pushed the Fermi level back."], "on_the_method": {"known_error": "This sort of defect wasn't checked systematically, but donors' levels deeper than 0.1 eV were 0.4 eV from measured ones on average, and anion vacancies' 0.6 eV; formation energies were 0.5 eV off for Schottky and Frenkel pairs, nearly all in halides, and a like calculation of neutral oxygen vacancies was 0.8 eV off."}}, "run_times": {"this_property": ["Our DFT code, r²SCAN single point (7 atoms, 75 k-points): 5 s on 4 vCPUs (Intel Xeon).", "Our DFT code, HSE06 single point with band energies (7 atoms, 75 k-points, bands at 1 k-point): 16 s on 16 vCPUs (AMD EPYC).", "Our DFT code, r²SCAN single point with band energies (7 atoms, 147 k-points, bands at 4 k-points): 6 s on 4 vCPUs (Intel Xeon).", "Our DFT code, r²SCAN DFPT Γ-point phonons, permittivity and Born charges with their ground state (7 atoms, 100 k-points, 600-point k-mesh for the density and further k-points of its own for the field's response): 45 s on 16 vCPUs (Intel Xeon).", "pydefect, finite-size charge corrections, 39 runs: 2 to 4 s each on 4 vCPUs, summing to 81 s.", "Its runs, timed or not, include those on the perfect crystal, and any on an element, but not those behind its hull of competing phases."]}}